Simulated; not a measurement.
{"formula": "GaCl3", "space_group": "C2/m", "property": "spin–orbit splittings at the band edges", "method": {"name": "r²SCAN with spin–orbit coupling", "program": "dft", "known_error": "In our tests on 11 semiconductors with no atom heavier than tellurium, r²SCAN's split-off energies were typically 5% under the measured ones (in Carrier and Wei, arXiv:cond-mat/0403409), while its gaps are usually too narrow, and its spin splittings have had only one test against measurement (Sakano et al., arXiv:1205.3005)."}, "notes": ["The bands, and so the gap, were made self-consistent with spin–orbit coupling, with no atom moved.", "The crystal has an inversion, which with time reversal keeps every level twofold, so no band's spins are split.", "Coordinates of k are in the reciprocal axes of the conventional cell.", "The remaining notes are on the crystal's structure and ground state.", "In a crystal of molecules, the gap in r²SCAN+rVV10 was typically 35 to 45% narrower than by G₀W₀ in our tests."], "structure": {"cell": {"a": 11.947, "b": 6.742, "c": 6.959, "beta": 125.78}, "sites": [["Ga", "4i", 0.1599, 0, 0.2322], ["Cl", "4g", 0, 0.2414, 0], ["Cl", "4i", 0.1937, 0, 0.5682], ["Cl", "4i", 0.3231, 0, 0.1965]], "relaxed_in": "r²SCAN+rVV10", "starting_structure": "a measured one from the Crystallography Open Database"}, "values": {"r²SCAN_gap_without_the_coupling_eV": 4.74, "r²SCAN_gap_with_the_coupling_eV": 4.73, "valence_top_at": "near k = (0.17, 0, 0.08)", "conduction_bottom_at": "Γ", "valence_spin_splitting_meV": 0, "valence_spin_splitting_coefficient_α_eV_Å": 0, "conduction_spin_splitting_meV": 0, "conduction_spin_splitting_coefficient_α_eV_Å": 0}, "ground_state": {"method": "r²SCAN+rVV10", "program": "dft", "energy_above_hull_meV_per_atom": 0, "magnetic_order": "none"}, "notes_on_the_results": {"notes": ["Without the coupling, neither edge is a threefold level that lies clear of the other bands, so no split-off energy is given."]}, "run_times": {"this_property": ["r²SCAN single point, 2 runs (8 atoms): 8 s (48 k-points) and 16 s (192 k-points) on 4 vCPUs (AMD EPYC).", "r²SCAN single point with band energies, 2 runs (8 atoms, 48 k-points): 10 s (bands at 16 k-points) and 15 s (bands at 69 k-points) on 4 vCPUs (AMD EPYC).", "r²SCAN+SOC single point with band energies (8 atoms, 48 k-points, with a search for the band edges over many further k-points): 11 s on 16 vCPUs (AMD EPYC).", "Together these used 6.2 vCPU-minutes."]}}